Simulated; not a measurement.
{"formula": "CsCr3F9", "space_group": "P6/mmm", "property": "magnetic ground state among collinear orders", "method": {"name": "r²SCAN+U (U = 1 eV on Cr)", "program": "dft", "known_error": "On oxides and halides with a U in our tests, it told rightly whether a magnet has a net moment or is an antiferromagnet in 158 of 184, missed measured ordered moments by 0.3 μB on average, and gave an order to 10 of 11 that really have none. Its competing phases and elements may have used any of our builds. Put on one zero, their energies agreed within 0.13 meV per atom in nine of ten, but about one magnetic run in fifty ended in another state."}, "notes": ["The moments are spins alone, and a site's is that within a sphere whose radius is about 0.4 of its atom's shortest bond.", "The polarisation is averaged over about 0.1 eV."], "caution": "Some of these results are doubtful; see the notes after them.", "structure": {"cell": {"a": 7.428, "c": 3.952}, "sites": [["Cs", "1a", 0, 0, 0], ["Cr", "3g", 0.5, 0, 0.5], ["F", "3f", 0.5, 0, 0], ["F", "6m", 0.2042, 0.4084, 0.5]], "relaxed_in": "r²SCAN+U (U = 1 eV on Cr)", "starting_structure": "a calculated one from the Alexandria database"}, "values": {"magnetic_order": "ferromagnetic", "kind_of_order_is_decided_in_this_method": true, "net_moment_μB_per_formula_unit": 10.0, "magnetisation_T": 0.62, "site_moments_μB": {"Cr": 2.71}, "spin_polarisation_at_fermi_level_percent": 100, "whole_band_gap_of_the_insulating_spin_eV": 7.0, "list_of_orders": [{"order": "parallel spins", "energy_meV_per_magnetic_atom": 0}, {"order": "spins opposed in 1/3 of the Cr–Cr pairs at 3.71 Å, none at 3.95 Å and 2/3 at 6.43 Å", "energy_meV_per_magnetic_atom": 4.4}, {"order": "spins opposed in 2/3 of the Cr–Cr pairs at 3.71 Å, none at 3.95 Å and 1/3 at 6.43 Å", "energy_meV_per_magnetic_atom": 7.6}, {"order": "spins opposed in 2/3 of the Cr–Cr pairs at 3.71 Å, none at 3.95 Å and 2/3 at 6.43 Å", "energy_meV_per_magnetic_atom": 8.1}]}, "ground_state": {"method": "r²SCAN+U", "program": "dft", "energy_above_hull_meV_per_atom": 0}, "notes_on_the_results": {"notes": ["By their coarse meshes of k-points, the list's energies can be several meV off.", "The pairs that F bridges at over 140° are Cr–F–Cr at 3.71 Å (145°) and 3.95 Å (180°).", "This is the lowest state found from eight collinear starts. The list's distances and energies, per Cr, are from rougher runs with fewer k-points, on the structure relaxed from parallel spins. With the two compared states relaxed and with the full k-points, the best other state lies 4.1 meV per Cr higher. The list leaves out further states, from +93 up.", "The electrons with a U may settle in several states, and this is the lowest that a search found in this cell.", "The ground state's Fermi level lies about 0.7 eV above a gap of about 1.5 eV, with 1 electron between them for every 13 atoms. It is a half-metal, with its gap in the minority spin.", "The crystal comes out as a metal with its U, which suits insulators: a U favours moments, and an order of charges or orbitals that would open a gap can be missed."]}}